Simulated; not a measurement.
{"formula": "Ru5AlGe4", "space_group": "P4/mmm", "property": "Bader charges", "method": {"name": "r²SCAN, with Bader's analysis of the density", "program": "our DFT code", "known_error": "In our tests on over 100 crystals, our DFT code's and VASP's mean charges of an element differed by 0.01 e in the median, and by about 0.3 e at most, in perchlorates, where our DFT code's match a calculation with all the electrons."}, "notes": ["Sites are numbered by element in the order of the structure's list, and are given only where an element's atoms differ by 0.05 e or more.", "A Bader charge is not an oxidation state: in a salt it's usually smaller, and in an alloy it also counts how the atoms share the space.", "Our own script averages the atoms' charges, and gives any maximum of the density on a bond between two like atoms of a non-metal or metalloid to those atoms.", "Electrons between the atoms, as in an electride, count as an atom's unless the density has a maximum there."], "structure": {"cell": {"a": 3.002, "c": 14.986}, "sites": [["Ru", "1a", 0, 0, 0], ["Ru", "2g", 0, 0, 0.1997], ["Ru", "2g", 0, 0, 0.3977], ["Al", "1d", 0.5, 0.5, 0.5], ["Ge", "2h", 0.5, 0.5, 0.1013], ["Ge", "2h", 0.5, 0.5, 0.3048]], "relaxed_in": "r²SCAN", "starting_structure": "a calculated one from the Alexandria database"}, "values": {"mean_charges_e": {"Ru": -0.72, "Al": 2.05, "Ge": 0.39}, "charges_of_unlike_sites_e": {"Ru1": -0.38, "Ru2": -0.37, "Ru3": -1.24}, "mean_basin_volumes_Å3": {"Ru": 16.4, "Al": 5.2, "Ge": 12.0}}, "ground_state": {"method": "r²SCAN", "program": "our DFT code", "energy_above_hull_meV_per_atom": 24, "magnetic_order": "none"}, "repeats": [{"of": "Bader's analysis", "report": ["The program critic2 divided VASP's r²SCAN density of our DFT code's structure among the atoms by Bader's method.", "Bader charges, in e, as each element's mean: Ru −0.74, Al +2.04 and Ge +0.41.", "Where an element's atoms differ, their charges by site are: Ru1 −0.40, Ru2 −0.39 and Ru3 −1.25."]}], "run_times": {"this_property": ["Our DFT code, r²SCAN single point with Bader charges (10 atoms, 676 k-points): 24 s on 4 vCPUs (AMD EPYC)."]}}